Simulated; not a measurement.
{"formula": "Mn12O7F17", "space_group": "P1", "property": "electric field gradients and quadrupole couplings", "method": {"name": "r²SCAN+U (U = 1.7 eV on Mn)", "program": "dft", "known_error": "In our tests on 74 crystals, none a known magnet or with a U, 83 quadrupole couplings lay typically 10% from the measured ones, but small ones can be far off, and in four salts with nearly degenerate d orbitals Fe's Mössbauer splittings were mostly 1.6 to 3 times too large."}, "notes": ["The gradients are for atoms at rest. Vzz is the tensor's principal value of largest size. A coupling is the size of eQVzz/h, for the isotope's tabulated quadrupole moment Q (Stone, IAEA, INDC(NDS)-0833, 2021). A site's number counts its element's sites in the structure's order.", "The gradients are those of the magnetic state, whose order, uneven filling of the orbitals or slight distortion can give a site a gradient or an asymmetry that the structure's symmetry forbids. Where it makes a site's atoms differ, the largest is given. An NQR line leaves out the hyperfine field of that order, which would split it.", "The remaining notes are on the crystal's structure and ground state.", "In our tests on five chlorides and bromides, the gap in r²SCAN with a U was up to 1.5 eV too narrow. We have tested no fluoride, whose gap may be several eV too narrow.", "r²SCAN+U can choose the wrong magnetic order, or give one to a crystal that really has none."], "caution": "Some of these results are doubtful; see the notes after them.", "structure": {"cell": {"a": 4.758, "b": 5.691, "c": 15.574, "alpha": 88.52, "beta": 89.84, "gamma": 84.77}, "sites": [["Mn", "1a", 0, 0, 0], ["Mn", "1a", 0.0089, 0.3263, 0.5221], ["Mn", "1a", 0.0197, 0.9746, 0.6784], ["Mn", "1a", 0.0248, 0.285, 0.8519], ["Mn", "1a", 0.0223, 1.0018, 0.3414], ["Mn", "1a", 0.4852, 0.8106, 0.8403], ["Mn", "1a", 0.5092, 0.8252, 0.4981], ["Mn", "1a", 0.4956, 0.8399, 0.175], ["Mn", "1a", 0.5026, 0.5039, 0.3404], ["Mn", "1a", 0.5095, 0.4628, 0.0119], ["Mn", "1a", 0.5294, 0.4846, 0.6785], ["Mn", "1a", 0.9916, 0.2974, 0.1912], ["O", "1a", 0.211, 0.0496, 0.2383], ["O", "1a", 0.2413, 0.0431, 0.9089], ["O", "1a", 0.2854, 0.759, 0.3894], ["O", "1a", 0.3038, 0.7482, 0.7254], ["O", "1a", 0.7762, 0.2677, 0.2916], ["O", "1a", 0.7963, 0.2466, 0.633], ["O", "1a", 0.7926, 0.2494, 0.9477], ["F", "1a", 0.2219, 0.2719, 0.0856], ["F", "1a", 0.258, 0.0301, 0.5777], ["F", "1a", 0.2643, 0.2517, 0.7474], ["F", "1a", 0.2748, 0.2625, 0.4111], ["F", "1a", 0.2555, 0.7694, 0.0617], ["F", "1a", 0.2698, 0.5377, 0.9004], ["F", "1a", 0.283, 0.5408, 0.2333], ["F", "1a", 0.3226, 0.528, 0.5681], ["F", "1a", 0.7317, 0.7485, 0.9541], ["F", "1a", 0.746, 0.5315, 0.4434], ["F", "1a", 0.7551, 0.5065, 0.7894], ["F", "1a", 0.7472, 0.7627, 0.284], ["F", "1a", 0.7409, 0.5279, 0.1284], ["F", "1a", 0.7774, 0.74, 0.6116], ["F", "1a", 0.7704, 0.0376, 0.1046], ["F", "1a", 0.8129, -0.0028, 0.7858], ["F", "1a", 0.8274, 0.0287, 0.4525]], "relaxed_in": "r²SCAN+U (U = 1.7 eV on Mn)", "starting_structure": "a calculated one from the Materials Project"}, "values": {"sites": {"Mn1": {"Vzz_1e21_V_per_m2": 2.64, "asymmetry": 0.42, "Vzz_axis": "at 47° to its shortest bond (to O)", "isotope": "55Mn", "quadrupole_coupling_size_MHz": 21.1, "highest_NQR_line_MHz": 6.12}, "Mn2": {"Vzz_1e21_V_per_m2": 3.86, "asymmetry": 0.98, "isotope": "55Mn", "quadrupole_coupling_size_MHz": 30.8, "highest_NQR_line_MHz": 8.17}, "Mn3": {"Vzz_1e21_V_per_m2": -1.65, "asymmetry": 0.36, "Vzz_axis": "towards a neighbouring O", "isotope": "55Mn", "quadrupole_coupling_size_MHz": 13.2, "highest_NQR_line_MHz": 3.85}, "Mn4": {"Vzz_1e21_V_per_m2": 3.11, "asymmetry": 0.6, "Vzz_axis": "at 46° to its shortest bond (to O)", "isotope": "55Mn", "quadrupole_coupling_size_MHz": 24.8, "highest_NQR_line_MHz": 7.01}, "Mn5": {"Vzz_1e21_V_per_m2": 1.42, "asymmetry": 0.48, "Vzz_axis": "at 43° to its shortest bond (to O)", "isotope": "55Mn", "quadrupole_coupling_size_MHz": 11.4, "highest_NQR_line_MHz": 3.28}, "Mn6": {"Vzz_1e21_V_per_m2": -3.29, "asymmetry": 0.56, "Vzz_axis": "at 33° to its shortest bond (to O)", "isotope": "55Mn", "quadrupole_coupling_size_MHz": 26.2, "highest_NQR_line_MHz": 7.46}, "Mn7": {"Vzz_1e21_V_per_m2": -3.5, "asymmetry": 0.88, "Vzz_axis": "at 45° to its shortest bond (to F)", "isotope": "55Mn", "quadrupole_coupling_size_MHz": 27.9, "highest_NQR_line_MHz": 7.52}, "Mn8": {"Vzz_1e21_V_per_m2": -4.27, "asymmetry": 0.47, "Vzz_axis": "towards a neighbouring O", "isotope": "55Mn", "quadrupole_coupling_size_MHz": 34.1, "highest_NQR_line_MHz": 9.83}, "Mn9": {"Vzz_1e21_V_per_m2": -2.48, "asymmetry": 0.79, "Vzz_axis": "at 88° to its shortest bond (to O)", "isotope": "55Mn", "quadrupole_coupling_size_MHz": 19.8, "highest_NQR_line_MHz": 5.41}, "Mn10": {"Vzz_1e21_V_per_m2": -3.87, "asymmetry": 0.48, "Vzz_axis": "at 13° to its shortest bond (to O)", "isotope": "55Mn", "quadrupole_coupling_size_MHz": 30.9, "highest_NQR_line_MHz": 8.9}, "Mn11": {"Vzz_1e21_V_per_m2": -2.41, "asymmetry": 0.07, "Vzz_axis": "towards a neighbouring O", "isotope": "55Mn", "quadrupole_coupling_size_MHz": 19.3, "highest_NQR_line_MHz": 5.78}, "Mn12": {"Vzz_1e21_V_per_m2": 2.36, "asymmetry": 0.21, "Vzz_axis": "at 54° to its shortest bond (to O)", "isotope": "55Mn", "quadrupole_coupling_size_MHz": 18.9, "highest_NQR_line_MHz": 5.61}, "O1": {"Vzz_1e21_V_per_m2": -7.5, "asymmetry": 0.16, "isotope": "17O", "quadrupole_coupling_size_MHz": 4.64, "highest_NQR_line_MHz": 1.39}, "O2": {"Vzz_1e21_V_per_m2": -7.2, "asymmetry": 0.1, "isotope": "17O", "quadrupole_coupling_size_MHz": 4.46, "highest_NQR_line_MHz": 1.34}, "O3": {"Vzz_1e21_V_per_m2": -9.44, "asymmetry": 0.63, "isotope": "17O", "quadrupole_coupling_size_MHz": 5.84, "highest_NQR_line_MHz": 1.64}, "O4": {"Vzz_1e21_V_per_m2": -9.8, "asymmetry": 0.32, "isotope": "17O", "quadrupole_coupling_size_MHz": 6.07, "highest_NQR_line_MHz": 1.78}, "O5": {"Vzz_1e21_V_per_m2": -8.05, "asymmetry": 0.49, "isotope": "17O", "quadrupole_coupling_size_MHz": 4.98, "highest_NQR_line_MHz": 1.43}, "O6": {"Vzz_1e21_V_per_m2": -8.61, "asymmetry": 0.57, "isotope": "17O", "quadrupole_coupling_size_MHz": 5.33, "highest_NQR_line_MHz": 1.51}, "O7": {"Vzz_1e21_V_per_m2": -8.0, "asymmetry": 0.21, "isotope": "17O", "quadrupole_coupling_size_MHz": 4.95, "highest_NQR_line_MHz": 1.47}, "F1": {"Vzz_1e21_V_per_m2": 8.36, "asymmetry": 0.64}, "F2": {"Vzz_1e21_V_per_m2": 7.11, "asymmetry": 0.85}, "F3": {"Vzz_1e21_V_per_m2": 7.35, "asymmetry": 0.93}, "F4": {"Vzz_1e21_V_per_m2": 5.42, "asymmetry": 0.91}, "F5": {"Vzz_1e21_V_per_m2": 7.35, "asymmetry": 0.93}, "F6": {"Vzz_1e21_V_per_m2": -6.05, "asymmetry": 0.49}, "F7": {"Vzz_1e21_V_per_m2": -8.13, "asymmetry": 0.75}, "F8": {"Vzz_1e21_V_per_m2": -7.52, "asymmetry": 0.63}, "F9": {"Vzz_1e21_V_per_m2": -6.56, "asymmetry": 0.51}, "F10": {"Vzz_1e21_V_per_m2": 6.93, "asymmetry": 0.98}, "F11": {"Vzz_1e21_V_per_m2": -7.78, "asymmetry": 0.97}, "F12": {"Vzz_1e21_V_per_m2": -6.75, "asymmetry": 0.57}, "F13": {"Vzz_1e21_V_per_m2": 7.54, "asymmetry": 0.9}, "F14": {"Vzz_1e21_V_per_m2": -5.99, "asymmetry": 0.58}, "F15": {"Vzz_1e21_V_per_m2": 7.46, "asymmetry": 0.77}, "F16": {"Vzz_1e21_V_per_m2": -7.89, "asymmetry": 0.86}, "F17": {"Vzz_1e21_V_per_m2": -7.44, "asymmetry": 0.69}}}, "ground_state": {"method": "r²SCAN+U", "program": "dft", "energy_above_hull_meV_per_atom": 41, "magnetic_order": "antiferromagnetic"}, "notes_on_the_results": {"notes": ["By Löwdin's projections, Mn10's d orbitals hold 5.17 electrons, and dxy + dx²−y² − (dxz + dyz)/2 − dz² is −0.01, with z along the axis of Vzz; Mn2's d orbitals hold 5.17 electrons, and dxy + dx²−y² − (dxz + dyz)/2 − dz² is 0.00, with z along the axis of Vzz; Mn8's d orbitals hold 5.18 electrons, and dxy + dx²−y² − (dxz + dyz)/2 − dz² is −0.02, with z along the axis of Vzz. These counts move charge from anions to cations, so they compare only between sites with like neighbours, and to about 0.03 electron. A positive imbalance makes Vzz more positive, but uneven p orbitals, which aren't counted, often outweigh it.", "Where the asymmetry is near 1, Vzz's sign and axis say little.", "The remaining notes are on the crystal's structure and ground state.", "The electrons with a U may settle in several states, and this is the lowest that a search found in this cell."]}, "run_times": {"this_property": ["r²SCAN+U single point with electric field gradients (72 atoms, 48 k-points, spin-polarised): 13 min on 16 vCPUs (AMD EPYC).", "r²SCAN+U single point (72 atoms, 48 k-points, spin-polarised): 17 min on 16 vCPUs (AMD EPYC).", "Together these used 7.9 vCPU-hours."]}}